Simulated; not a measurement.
{"formula": "Mn2Pd8S", "space_group": "Immm", "property": "Bader charges", "method": {"name": "r²SCAN, with Bader's analysis of the density", "program": "our DFT code", "known_error": "In our tests on over 100 crystals, our DFT code's and VASP's mean charges of an element differed by 0.01 e in the median, and by about 0.3 e at most, in perchlorates, where our DFT code's match a calculation with all the electrons."}, "notes": ["Sites are numbered by element in the order of the structure's list, and are given only where an element's atoms differ by 0.05 e or more.", "A Bader charge is not an oxidation state: in a salt it's usually smaller, and in an alloy it also counts how the atoms share the space.", "Our own script averages the atoms' charges, and gives any maximum of the density on a bond between two like atoms of a non-metal or metalloid to those atoms.", "Electrons between the atoms, as in an electride, count as an atom's unless the density has a maximum there.", "The remaining notes are on the crystal's structure and ground state.", "A non-collinear magnetic order, of which none was calculated, may be lower.", "r²SCAN can give a metal moments that are too large, or that the real one lacks, and can choose the wrong order."], "values": {"mean_charges_e": {"Mn": 0.96, "Pd": -0.2, "S": -0.32}, "charges_of_unlike_sites_e": {"Pd1": -0.09, "Pd2": -0.32, "Pd3": -0.19}, "mean_basin_volumes_Å3": {"Mn": 11.0, "Pd": 16.5, "S": 13.2}}, "structure": {"cell": {"a": 4.489, "b": 5.599, "c": 13.278}, "sites": [["Mn", "4i", 0, 0, 0.1874], ["Pd", "4g", 0, 0.246, 0], ["Pd", "4j", 0.5, 0, 0.3111], ["Pd", "8l", 0, 0.2577, 0.3666], ["S", "2c", 0.5, 0.5, 0]], "relaxed_in": "r²SCAN", "starting_structure": "a calculated one from the Alexandria database"}, "ground_state": {"method": "r²SCAN", "program": "our DFT code", "energy_above_hull_meV_per_atom": 49, "magnetic_order": "antiferromagnetic"}, "notes_on_the_results": {"notes": ["The remaining notes are on the crystal's structure and ground state.", "Another structure of this formula, one built by analogy with a form of Pd₈In₂Se, in space group P4/mmm, lies 48 meV per atom below the crystal."]}, "run_times": {"this_property": ["Our DFT code, r²SCAN single point with Bader charges (22 atoms, 270 k-points, spin-polarised): 2.2 min on 16 vCPUs (Intel Xeon)."]}}